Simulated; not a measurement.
{"formula": "C32H40N2S2", "space_group": "P-1", "property": "electric field gradients and quadrupole couplings", "method": {"name": "r²SCAN+rVV10", "program": "dft", "known_error": "In our tests on 74 crystals, 83 quadrupole couplings of various elements lay typically 10% from the measured ones, and within 25% four times in five, though small ones can be far off."}, "notes": ["The gradients are for atoms at rest. Vzz is the tensor's principal value of largest size. A coupling is the size of eQVzz/h, for the isotope's tabulated quadrupole moment Q (Stone, IAEA, INDC(NDS)-0833, 2021). A site's number counts its element's sites in the structure's order.", "Our tests had no ²H, and no ¹⁴N in a molecule. Where water or a CH₃, NH₃ or NH₄ group turns, a measured coupling is an average, and can be far smaller."], "caution": "Some of these results are doubtful; see the notes after them.", "values": {"sites": {"C1": {"Vzz_1e21_V_per_m2": 2.62, "asymmetry": 0.15}, "C2": {"Vzz_1e21_V_per_m2": 3.41, "asymmetry": 0.07}, "C3": {"Vzz_1e21_V_per_m2": 0.57, "asymmetry": 0.55}, "C4": {"Vzz_1e21_V_per_m2": -0.37, "asymmetry": 0.89}, "C5": {"Vzz_1e21_V_per_m2": -0.34, "asymmetry": 0.5}, "C6": {"Vzz_1e21_V_per_m2": 2.91, "asymmetry": 0.27}, "C7": {"Vzz_1e21_V_per_m2": 2.11, "asymmetry": 0.12}, "C8": {"Vzz_1e21_V_per_m2": 2.17, "asymmetry": 0.58}, "C9": {"Vzz_1e21_V_per_m2": 1.91, "asymmetry": 0.18}, "C10": {"Vzz_1e21_V_per_m2": -2.28, "asymmetry": 0.4}, "C11": {"Vzz_1e21_V_per_m2": 3.02, "asymmetry": 0.57}, "C12": {"Vzz_1e21_V_per_m2": -0.26, "asymmetry": 0.61}, "C13": {"Vzz_1e21_V_per_m2": -0.34, "asymmetry": 0.45}, "C14": {"Vzz_1e21_V_per_m2": -1.98, "asymmetry": 0.28}, "C15": {"Vzz_1e21_V_per_m2": 0.42, "asymmetry": 0.57}, "C16": {"Vzz_1e21_V_per_m2": -0.32, "asymmetry": 0.37}, "H1": {"Vzz_1e21_V_per_m2": 2.92, "asymmetry": 0.07, "isotope": "2H", "quadrupole_coupling_size_MHz": 0.202, "highest_NQR_line_MHz": 0.155}, "H2": {"Vzz_1e21_V_per_m2": 2.71, "asymmetry": 0.02, "isotope": "2H", "quadrupole_coupling_size_MHz": 0.187, "highest_NQR_line_MHz": 0.141}, "H3": {"Vzz_1e21_V_per_m2": 2.69, "asymmetry": 0.03, "isotope": "2H", "quadrupole_coupling_size_MHz": 0.186, "highest_NQR_line_MHz": 0.141}, "H4": {"Vzz_1e21_V_per_m2": 2.72, "asymmetry": 0.03, "isotope": "2H", "quadrupole_coupling_size_MHz": 0.188, "highest_NQR_line_MHz": 0.142}, "H5": {"Vzz_1e21_V_per_m2": 2.88, "asymmetry": 0.07, "isotope": "2H", "quadrupole_coupling_size_MHz": 0.199, "highest_NQR_line_MHz": 0.153}, "H6": {"Vzz_1e21_V_per_m2": 2.71, "asymmetry": 0.02, "isotope": "2H", "quadrupole_coupling_size_MHz": 0.187, "highest_NQR_line_MHz": 0.141}, "H7": {"Vzz_1e21_V_per_m2": 2.87, "asymmetry": 0.05, "isotope": "2H", "quadrupole_coupling_size_MHz": 0.198, "highest_NQR_line_MHz": 0.151}, "H8": {"Vzz_1e21_V_per_m2": 2.92, "asymmetry": 0.08, "isotope": "2H", "quadrupole_coupling_size_MHz": 0.202, "highest_NQR_line_MHz": 0.155}, "H9": {"Vzz_1e21_V_per_m2": 2.7, "asymmetry": 0.02, "isotope": "2H", "quadrupole_coupling_size_MHz": 0.187, "highest_NQR_line_MHz": 0.141}, "H10": {"Vzz_1e21_V_per_m2": 2.7, "asymmetry": 0.04, "isotope": "2H", "quadrupole_coupling_size_MHz": 0.186, "highest_NQR_line_MHz": 0.142}, "H11": {"Vzz_1e21_V_per_m2": 2.7, "asymmetry": 0.02, "isotope": "2H", "quadrupole_coupling_size_MHz": 0.186, "highest_NQR_line_MHz": 0.141}, "H12": {"Vzz_1e21_V_per_m2": 2.72, "asymmetry": 0.03, "isotope": "2H", "quadrupole_coupling_size_MHz": 0.188, "highest_NQR_line_MHz": 0.142}, "H13": {"Vzz_1e21_V_per_m2": 2.71, "asymmetry": 0.02, "isotope": "2H", "quadrupole_coupling_size_MHz": 0.187, "highest_NQR_line_MHz": 0.141}, "H14": {"Vzz_1e21_V_per_m2": 2.83, "asymmetry": 0.02, "isotope": "2H", "quadrupole_coupling_size_MHz": 0.196, "highest_NQR_line_MHz": 0.148}, "H15": {"Vzz_1e21_V_per_m2": 2.73, "asymmetry": 0.02, "isotope": "2H", "quadrupole_coupling_size_MHz": 0.189, "highest_NQR_line_MHz": 0.143}, "H16": {"Vzz_1e21_V_per_m2": 2.8, "asymmetry": 0.03, "isotope": "2H", "quadrupole_coupling_size_MHz": 0.193, "highest_NQR_line_MHz": 0.146}, "H17": {"Vzz_1e21_V_per_m2": 2.67, "asymmetry": 0.08, "isotope": "2H", "quadrupole_coupling_size_MHz": 0.185, "highest_NQR_line_MHz": 0.142}, "H18": {"Vzz_1e21_V_per_m2": 2.71, "asymmetry": 0.02, "isotope": "2H", "quadrupole_coupling_size_MHz": 0.187, "highest_NQR_line_MHz": 0.141}, "H19": {"Vzz_1e21_V_per_m2": 2.8, "asymmetry": 0.03, "isotope": "2H", "quadrupole_coupling_size_MHz": 0.193, "highest_NQR_line_MHz": 0.146}, "H20": {"Vzz_1e21_V_per_m2": 2.74, "asymmetry": 0.03, "isotope": "2H", "quadrupole_coupling_size_MHz": 0.189, "highest_NQR_line_MHz": 0.143}, "N": {"Vzz_1e21_V_per_m2": -9.26, "asymmetry": 0.23, "Vzz_axis": "at 57° to its shortest bond (to C)", "isotope": "14N", "quadrupole_coupling_size_MHz": 4.58, "highest_NQR_line_MHz": 3.7}, "S": {"Vzz_1e21_V_per_m2": 16.9, "asymmetry": 0.67, "isotope": "33S", "quadrupole_coupling_size_MHz": 28.4, "highest_NQR_line_MHz": 15.2}}}, "structure": {"cell": {"a": 5.787, "b": 10.785, "c": 11.81, "alpha": 65.13, "beta": 85.1, "gamma": 82.45}, "sites": [["C", "2i", -0.0008, 0.2437, 0.0518], ["C", "2i", 0.0376, 0.6574, 0.0688], ["C", "2i", 0.0985, 0.5491, 0.7417], ["C", "2i", 0.1062, 0.4541, 0.3291], ["C", "2i", 0.114, 0.3423, 0.4617], ["C", "2i", 0.1214, 0.4388, 0.8723], ["C", "2i", 0.1365, 0.0326, 0.3181], ["C", "2i", 0.1973, 0.2426, 0.1123], ["C", "2i", 0.2387, 0.963, 0.4352], ["C", "2i", 0.249, 0.1439, 0.2385], ["C", "2i", 0.3115, 0.4301, 0.9417], ["C", "2i", 0.3175, 0.3469, 0.5328], ["C", "2i", 0.3262, 0.2394, 0.667], ["C", "2i", 0.4295, 0.021, 0.4468], ["C", "2i", 0.4591, 0.8659, 0.1314], ["C", "2i", 0.4668, 0.7555, 0.2642], ["H", "2i", -0.0149, 0.0019, 0.2927], ["H", "2i", 0.0505, 0.6478, 0.4876], ["H", "2i", 0.0879, 0.6497, 0.7455], ["H", "2i", 0.0977, 0.5546, 0.3325], ["H", "2i", 0.1263, 0.8298, 0.9015], ["H", "2i", 0.1271, 0.2413, 0.4588], ["H", "2i", 0.1917, 0.6555, 0.1157], ["H", "2i", 0.1746, 0.8735, 0.51], ["H", "2i", 0.164, 0.2521, 0.7184], ["H", "2i", 0.2613, 0.5422, 0.6885], ["H", "2i", 0.27, 0.4423, 0.2788], ["H", "2i", 0.3104, 0.4497, 0.5316], ["H", "2i", 0.3356, 0.1367, 0.6678], ["H", "2i", 0.3043, 0.8679, 0.0836], ["H", "2i", 0.3056, 0.7675, 0.3162], ["H", "2i", 0.3877, 0.1497, 0.9238], ["H", "2i", 0.437, 0.5056, 0.9018], ["H", "2i", 0.4813, 0.333, 0.483], ["H", "2i", 0.4574, 0.9674, 0.1312], ["H", "2i", 0.4753, 0.6535, 0.2638], ["N", "2i", 0.3504, 0.3363, 0.057], ["S", "2i", 0.4863, 0.1612, 0.3089]], "relaxed_in": "r²SCAN+rVV10", "starting_structure": "a measured one from the Crystallography Open Database"}, "ground_state": {"method": "r²SCAN+rVV10", "program": "dft", "energy_above_hull_meV_per_atom": 115, "magnetic_order": "none"}, "notes_on_the_results": {"notes": ["By Löwdin's projections, N's p orbital along the axis of Vzz holds 1.61 electrons, and the two across it 1.15 each on average. These counts move charge from anions to cations, so they compare only between sites with like neighbours, and to about 0.03 electron. In our tests such counts followed large changes of a gradient, but not always those of about 10%.", "Where the asymmetry is near 1, Vzz's sign and axis say little.", "The remaining notes are on the crystal's structure and ground state.", "Its volume ends 6% smaller than in the measured structure from which it began. The calculation leaves out thermal and zero-point expansion.", "In our tests on crystals of molecules, so narrow a gap in r²SCAN+rVV10 was typically 25 to 40% narrower than HSE06's, which may itself be too narrow."]}, "run_times": {"this_property": ["r²SCAN+rVV10 single point with electric field gradients (76 atoms, 72 k-points): 38 s on 16 vCPUs (Intel Xeon).", "r²SCAN+rVV10 single point (76 atoms, 72 k-points): 55 s on 16 vCPUs (Intel Xeon).", "Together these used 25 vCPU-minutes."]}}